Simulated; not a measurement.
{"pair": "Ne–W", "atomic_numbers": [10, 74], "series": ["Short-range repulsion between Ne and another atom", "Short-range repulsion between W and another atom"], "about": "The energy of two neutral atoms as they're pushed together, over that of the separate atoms in the same method. It sets how an ion scatters and slows in plasma etching, sputtering and implantation. Each value is that of the lowest electronic state found with the nuclei at rest. A real collision can be too fast to stay in that state, and can eject electrons, and in a solid the neighbours change the last few eV.", "method": "All-electron calculations in PySCF, spin-unrestricted, with scalar relativity (spin-free X2C), Gaussian nuclei, density fitting and no spin–orbit coupling. The basis is Dyall's uncontracted all-electron triple-zeta one, to which we added even-tempered diffuse functions, and d and f functions in its gaps. It has no counterpoise correction. Of the functionals, r²SCAN is the main one, and only ωB97M-V has a term for dispersion.", "search": "At each distance r²SCAN searched the spins and the numbers of filled σ, π, δ and φ orbitals, in the like double-zeta basis, with real orbitals and the symmetry C2v. It moved one electron at a time, tried the neighbouring distances' configurations and orbitals, and tried opposite spins on the two atoms. The other methods ranked up to twelve of its configurations within 2 eV of its lowest, in that basis. Its own lowest few and each of theirs were then run in the triple-zeta basis, where each method gives its lowest. They all start from r²SCAN's orbitals, so they can miss a state that it puts higher or lacks, as where Hartree–Fock would part the two spins further, or slide into another of the same symmetry. No solution's stability was tested, so one may be a saddle point, and too high. For each free atom, up to eight within 2 eV were run in every method. A d-block atom was also run from every high-spin filling of its s and d orbitals, and of their hybrids. Under about 100 eV, Hartree–Fock then made a like search of its own for the pair, and gives the lower of its two results. MP2 and CCSD(T) weren't run on that search's states.", "correlated_methods": "CCSD(T) is unrestricted MP2 in the triple-zeta basis, plus the difference between CCSD(T) and MP2 in the double-zeta one, without its highest empty orbitals. For the pair it's the lowest over the configurations that are lowest in r²SCAN, ωB97M-V or MP2. A run with an amplitude over 0.6 has broken down, and isn't counted, for the pair or for an atom. CCSD(T) also needs the same Hartree–Fock determinant in both bases. So under 100 eV it isn't given where a jump in the difference between their MP2 correlation energies suggests otherwise, as at about 0.2% of points. MP2 and CCSD(T) correlate the outer 36 of the 84 electrons, and are given only at distances where a gap still lies between those and the rest. In MP2 tests of four heavy pairs that freeze shallow shells, that raised the repulsion by up to 4% at 20 to 110 eV, and by up to 16% at a few eV.", "formulas": "ZBL, Kr–C and Molière aren't calculations of this pair. They're the general screened Coulomb formulas that simulators of sputtering and implantation use, with the last two on Firsov's screening length, as in SDTrimSP's manual (Mutzke et al., report IPP 2019-02).", "numerical_checks": "A sample of 89 pairs was searched again, about twice as widely. Atoms with open d shells are the hardest to search, and there is one such atom in 39 of those pairs, and two in 14. Of the sample's 1845 distances, the second search was over 0.05 eV lower at 5 (at worst by 0.08 eV, for Mg–La at 2.2 Å, or 4% of its energy of 2.11 eV), and the first at 4 (at worst by 0.12 eV, for Br–Zr at 2 Å, or 7.1% of its energy of -1.67 eV). At 24 test geometries of 12 pairs, a much finer grid, exact integrals on the same density, and dropping fewer nearly dependent functions each moved r²SCAN's repulsion by at most 0.004 eV, and at most 0.7%.", "lab_check": "This sort of pair hasn't been checked against measurements, which we have only for pairs of noble gases. Pairs of noble gases missed our check against 26 curves of 14 pairs, which were fitted to the scattering of fast beams between 1954 and 1974, and mostly come from one review (Leonas, Sov. Phys. Usp. 15, 266 (1973)). At the middles of those curves, from 0.4 to 78 eV, r²SCAN's closest approach is off by a mean 5.4% (the mark was 5%, the signed mean is +3.7% and the worst 13%), CCSD(T)'s by 5.4% and the ZBL formula's by 9.7%. In its changes between pairs, of a mean 0.61 Å, r²SCAN is off by 21% (the mark was a third), with the right sign in 219 of the 222 over 0.1 Å.", "doubts": ["All the methods lack spin–orbit coupling, which is strong in W. In rough tests of six pairs with W, Pt, Pb or Bi (smeared r²SCAN without spin, in the double-zeta basis), it raised the repulsion by 8 to 48% at 2 to 5 eV, and moved it by up to 5% near 35 eV, and by at most 0.6% over 200 eV. So the last few eV are probably too low, and the free atom's spin needn't be the real one's."], "free_atoms_in_r²SCAN": {"Ne": {"spin": 0, "highest_filled_level_eV": -13.97}, "W": {"spin": 6, "highest_filled_level_eV": -4.3}}, "energies_eV": [{"distance_Å": 0.25, "r²SCAN": 7071.3, "LDA": 7061.4, "PBE0": 7069.8, "ωB97M-V": 7072.0, "Hartree–Fock": 7070.1, "ZBL": 7792.6, "Kr–C": 7332.8, "Molière": 7371.6}, {"distance_Å": 0.3, "r²SCAN": 4542.3, "LDA": 4533.6, "PBE0": 4541.2, "ωB97M-V": 4543.0, "Hartree–Fock": 4543.7, "MP2": 4538.6, "CCSD(T)": 4540.1, "ZBL": 5057.5, "Kr–C": 4763.4, "Molière": 4969.3}, {"distance_Å": 0.35, "r²SCAN": 3013.5, "LDA": 3006.4, "PBE0": 3012.5, "ωB97M-V": 3013.9, "Hartree–Fock": 3013.8, "MP2": 3008.6, "CCSD(T)": 3010.1, "ZBL": 3425.8, "Kr–C": 3223.2, "Molière": 3504.9}, {"distance_Å": 0.4, "r²SCAN": 2080.6, "LDA": 2074.2, "PBE0": 2079.8, "ωB97M-V": 2080.9, "Hartree–Fock": 2081.4, "MP2": 2075.8, "CCSD(T)": 2077.4, "ZBL": 2399.3, "Kr–C": 2250.2, "Molière": 2551.7}, {"distance_Å": 0.45, "r²SCAN": 1483.1, "LDA": 1477.1, "PBE0": 1482.5, "ωB97M-V": 1483.5, "Hartree–Fock": 1484.8, "MP2": 1478.8, "CCSD(T)": 1480.5, "ZBL": 1726.2, "Kr–C": 1610.9, "Molière": 1900.4}, {"distance_Å": 0.5, "r²SCAN": 1078.6, "LDA": 1073.0, "PBE0": 1078.0, "ωB97M-V": 1079.0, "Hartree–Fock": 1081.0, "MP2": 1074.8, "CCSD(T)": 1076.5, "ZBL": 1269.6, "Kr–C": 1177.5, "Molière": 1439.3}, {"distance_Å": 0.6, "r²SCAN": 586.8, "LDA": 582.4, "PBE0": 586.4, "ωB97M-V": 587.1, "Hartree–Fock": 589.4, "MP2": 583.6, "CCSD(T)": 585.1, "ZBL": 723.2, "Kr–C": 661.6, "Molière": 855.4}, {"distance_Å": 0.7, "r²SCAN": 330.9, "LDA": 326.8, "PBE0": 330.4, "ωB97M-V": 330.8, "Hartree–Fock": 333.5, "MP2": 327.9, "CCSD(T)": 329.0, "ZBL": 434.1, "Kr–C": 391.7, "Molière": 525.1}, {"distance_Å": 0.8, "r²SCAN": 195.8, "LDA": 192.2, "PBE0": 195.4, "ωB97M-V": 195.6, "Hartree–Fock": 198.5, "MP2": 193.5, "CCSD(T)": 194.2, "ZBL": 270.8, "Kr–C": 241.1, "Molière": 329.6}, {"distance_Å": 0.9, "r²SCAN": 121.4, "LDA": 118.1, "PBE0": 121.1, "ωB97M-V": 121.1, "Hartree–Fock": 124.4, "MP2": 119.7, "CCSD(T)": 120.3, "ZBL": 174.1, "Kr–C": 152.8, "Molière": 210.3}, {"distance_Å": 1.0, "r²SCAN": 77.76, "LDA": 74.59, "PBE0": 77.45, "ωB97M-V": 77.36, "Hartree–Fock": 81.07, "MP2": 76.48, "CCSD(T)": 76.9, "ZBL": 114.7, "Kr–C": 98.99, "Molière": 135.9}, {"distance_Å": 1.1, "r²SCAN": 50.71, "LDA": 47.75, "PBE0": 50.43, "ωB97M-V": 50.25, "Hartree–Fock": 54.15, "MP2": 49.69, "CCSD(T)": 49.99, "ZBL": 77.17, "Kr–C": 65.23, "Molière": 88.7}, {"distance_Å": 1.2, "r²SCAN": 33.62, "LDA": 30.92, "PBE0": 33.37, "ωB97M-V": 33.08, "Hartree–Fock": 36.43, "MP2": 32.76, "CCSD(T)": 32.9, "ZBL": 52.88, "Kr–C": 43.55, "Molière": 58.38}, {"distance_Å": 1.3, "r²SCAN": 21.81, "LDA": 20.05, "PBE0": 21.76, "ωB97M-V": 21.52, "Hartree–Fock": 23.76, "MP2": 21.66, "CCSD(T)": 21.64, "ZBL": 36.84, "Kr–C": 29.37, "Molière": 38.69}, {"distance_Å": 1.4, "r²SCAN": 13.91, "LDA": 12.39, "PBE0": 13.87, "ωB97M-V": 13.56, "Hartree–Fock": 15.56, "MP2": 13.74, "CCSD(T)": 13.66, "ZBL": 26.06, "Kr–C": 19.97, "Molière": 25.8}, {"distance_Å": 1.5, "r²SCAN": 8.956, "LDA": 7.624, "PBE0": 8.914, "ωB97M-V": 8.538, "Hartree–Fock": 10.33, "MP2": 8.774, "CCSD(T)": 8.618, "ZBL": 18.69, "Kr–C": 13.67, "Molière": 17.29}, {"distance_Å": 1.6, "r²SCAN": 5.887, "LDA": 4.719, "PBE0": 5.843, "ωB97M-V": 5.405, "Hartree–Fock": 7.032, "MP2": 5.708, "CCSD(T)": 5.481, "ZBL": 13.58, "Kr–C": 9.409, "Molière": 11.64}, {"distance_Å": 1.8, "r²SCAN": 2.886, "LDA": 1.964, "PBE0": 2.831, "ωB97M-V": 2.299, "Hartree–Fock": 3.581, "MP2": 2.748, "CCSD(T)": 2.389, "ZBL": 7.423, "Kr–C": 4.516, "Molière": 5.334}, {"distance_Å": 2.0, "r²SCAN": 1.578, "LDA": 1.048, "PBE0": 1.68, "ωB97M-V": 1.148, "Hartree–Fock": 1.866, "MP2": 1.651, "CCSD(T)": 1.267, "ZBL": 4.219, "Kr–C": 2.198, "Molière": 2.475}, {"distance_Å": 2.2, "r²SCAN": 0.803, "LDA": 0.593, "PBE0": 0.889, "ωB97M-V": 0.693, "Hartree–Fock": 1.051, "MP2": 0.876, "CCSD(T)": 0.833, "ZBL": 2.475, "Kr–C": 1.081, "Molière": 1.16}, {"distance_Å": 2.4, "r²SCAN": 0.418, "LDA": 0.261, "PBE0": 0.486, "ωB97M-V": 0.466, "Hartree–Fock": 0.623, "MP2": 0.483, "CCSD(T)": 0.477, "ZBL": 1.488, "Kr–C": 0.536, "Molière": 0.548}, {"distance_Å": 2.6, "r²SCAN": 0.217, "LDA": 0.099, "PBE0": 0.27, "ωB97M-V": 0.291, "Hartree–Fock": 0.379, "MP2": 0.267, "CCSD(T)": 0.264, "ZBL": 0.913, "Kr–C": 0.268, "Molière": 0.261}, {"distance_Å": 2.8, "r²SCAN": 0.108, "LDA": 0.02, "PBE0": 0.15, "ωB97M-V": 0.178, "Hartree–Fock": 0.232, "MP2": 0.144, "CCSD(T)": 0.142, "ZBL": 0.568, "Kr–C": 0.135, "Molière": 0.125}, {"distance_Å": 3.0, "r²SCAN": 0.049, "LDA": -0.016, "PBE0": 0.082, "ωB97M-V": 0.11, "Hartree–Fock": 0.142, "MP2": 0.074, "CCSD(T)": 0.072, "ZBL": 0.358, "Kr–C": 0.068, "Molière": 0.06}], "closest_approach": {"about": "The turning point of a head-on collision with that energy in the centre-of-mass frame, by interpolating each method's energies.", "values": [{"energy_eV": 1, "distance_Å": {"r²SCAN": 2.135, "LDA": 2.016, "PBE0": 2.163, "ωB97M-V": 2.049, "Hartree–Fock": 2.218, "MP2": 2.158, "CCSD(T)": 2.113, "ZBL": 2.562, "Kr–C": 2.222, "Molière": 2.239}, "formulas'_errors_in_%_of_r²SCAN's_distance": {"ZBL": 20.0, "Kr–C": 4.1, "Molière": 4.9}, "of_the_methods_but_Hartree–Fock": {"spread_in_%_of_r²SCAN's_distance": 6.9, "against_ZBL": "all stop the atoms closer together"}}, {"energy_eV": 3, "distance_Å": {"r²SCAN": 1.788, "LDA": 1.698, "PBE0": 1.781, "ωB97M-V": 1.734, "Hartree–Fock": 1.853, "MP2": 1.772, "CCSD(T)": 1.74, "ZBL": 2.127, "Kr–C": 1.913, "Molière": 1.95}, "formulas'_errors_in_%_of_r²SCAN's_distance": {"ZBL": 18.9, "Kr–C": 7.0, "Molière": 9.0}, "of_the_methods_but_Hartree–Fock": {"spread_in_%_of_r²SCAN's_distance": 5.1, "against_ZBL": "all stop the atoms closer together"}}, {"energy_eV": 10, "distance_Å": {"r²SCAN": 1.475, "LDA": 1.444, "PBE0": 1.474, "ωB97M-V": 1.466, "Hartree–Fock": 1.508, "MP2": 1.47, "CCSD(T)": 1.468, "ZBL": 1.7, "Kr–C": 1.584, "Molière": 1.639}, "formulas'_errors_in_%_of_r²SCAN's_distance": {"ZBL": 15.3, "Kr–C": 7.4, "Molière": 11.1}, "of_the_methods_but_Hartree–Fock": {"spread_in_%_of_r²SCAN's_distance": 2.1, "against_ZBL": "all stop the atoms closer together"}}, {"energy_eV": 30, "distance_Å": {"r²SCAN": 1.227, "LDA": 1.207, "PBE0": 1.225, "ωB97M-V": 1.223, "Hartree–Fock": 1.246, "MP2": 1.221, "CCSD(T)": 1.222, "ZBL": 1.359, "Kr–C": 1.295, "Molière": 1.363}, "formulas'_errors_in_%_of_r²SCAN's_distance": {"ZBL": 10.8, "Kr–C": 5.5, "Molière": 11.1}, "of_the_methods_but_Hartree–Fock": {"spread_in_%_of_r²SCAN's_distance": 1.6, "against_ZBL": "all stop the atoms closer together"}}, {"energy_eV": 100, "distance_Å": {"r²SCAN": 0.943, "LDA": 0.936, "PBE0": 0.942, "ωB97M-V": 0.942, "Hartree–Fock": 0.95, "MP2": 0.94, "CCSD(T)": 0.941, "ZBL": 1.034, "Kr–C": 0.998, "Molière": 1.072}, "formulas'_errors_in_%_of_r²SCAN's_distance": {"ZBL": 9.7, "Kr–C": 5.8, "Molière": 13.7}, "of_the_methods_but_Hartree–Fock": {"spread_in_%_of_r²SCAN's_distance": 0.8, "against_ZBL": "all stop the atoms closer together"}}, {"energy_eV": 300, "distance_Å": {"r²SCAN": 0.718, "LDA": 0.716, "PBE0": 0.718, "ωB97M-V": 0.718, "Hartree–Fock": 0.72, "MP2": 0.716, "CCSD(T)": 0.717, "ZBL": 0.778, "Kr–C": 0.754, "Molière": 0.821}, "formulas'_errors_in_%_of_r²SCAN's_distance": {"ZBL": 8.3, "Kr–C": 5.0, "Molière": 14.3}, "of_the_methods_but_Hartree–Fock": {"spread_in_%_of_r²SCAN's_distance": 0.3, "against_ZBL": "all stop the atoms closer together"}}, {"energy_eV": 1000, "distance_Å": {"r²SCAN": 0.512, "LDA": 0.511, "PBE0": 0.512, "ωB97M-V": 0.512, "Hartree–Fock": 0.512, "MP2": 0.511, "CCSD(T)": 0.512, "ZBL": 0.541, "Kr–C": 0.527, "Molière": 0.569}, "formulas'_errors_in_%_of_r²SCAN's_distance": {"ZBL": 5.7, "Kr–C": 3.0, "Molière": 11.2}, "of_the_methods_but_Hartree–Fock": {"spread_in_%_of_r²SCAN's_distance": 0.2, "against_ZBL": "all stop the atoms closer together"}}, {"energy_eV": 3000, "distance_Å": {"r²SCAN": 0.3506, "LDA": 0.3503, "PBE0": 0.3505, "ωB97M-V": 0.3506, "Hartree–Fock": 0.3506, "MP2": 0.3504, "CCSD(T)": 0.3504, "ZBL": 0.3681, "Kr–C": 0.3597, "Molière": 0.374}, "formulas'_errors_in_%_of_r²SCAN's_distance": {"ZBL": 5.0, "Kr–C": 2.6, "Molière": 6.7}, "of_the_methods_but_Hartree–Fock": {"spread_in_%_of_r²SCAN's_distance": 0.1, "against_ZBL": "all stop the atoms closer together"}}]}, "momentum_transfer_cross_section": {"about": "The classical scattering integral of 1 − cos θ over the impact area, at that energy in the centre-of-mass frame, by our own quadrature. A calculated curve counts only where it's positive, so the pair's attraction is left out. The nuclear stopping is the energy that the moving atom loses to one at rest, integrated over the impact area, and so is that area times half its loss in a head-on collision. It's for the elements' mean masses, and leaves out electronic stopping.", "values": [{"energy_eV": 100, "area_Å²": {"r²SCAN": 3.3, "LDA": 3.24, "PBE0": 3.29, "ωB97M-V": 3.3, "Hartree–Fock": 3.38, "MP2": 3.27, "CCSD(T)": 3.29, "ZBL": 3.97, "Kr–C": 3.68, "Molière": 4.19}, "formulas'_errors_in_%_of_r²SCAN's_area": {"ZBL": 20.3, "Kr–C": 11.6, "Molière": 26.9}, "nuclear_stopping": {"Ne on W": {"energy_in_the_laboratory_eV": 111, "eV_Å²": {"r²SCAN": 65.3, "ZBL": 78.6}}, "W on Ne": {"energy_in_the_laboratory_eV": 1011, "eV_Å²": {"r²SCAN": 595.0, "ZBL": 716.0}}}}, {"energy_eV": 300, "area_Å²": {"r²SCAN": 1.95, "LDA": 1.94, "PBE0": 1.95, "ωB97M-V": 1.95, "Hartree–Fock": 1.97, "MP2": 1.94, "CCSD(T)": 1.95, "ZBL": 2.32, "Kr–C": 2.18, "Molière": 2.56}, "formulas'_errors_in_%_of_r²SCAN's_area": {"ZBL": 18.6, "Kr–C": 11.4, "Molière": 30.9}, "nuclear_stopping": {"Ne on W": {"energy_in_the_laboratory_eV": 333, "eV_Å²": {"r²SCAN": 116.0, "ZBL": 138.0}}, "W on Ne": {"energy_in_the_laboratory_eV": 3033, "eV_Å²": {"r²SCAN": 1060.0, "ZBL": 1250.0}}}}, {"energy_eV": 1000, "area_Å²": {"r²SCAN": 1.03, "LDA": 1.03, "PBE0": 1.03, "ωB97M-V": 1.03, "Hartree–Fock": 1.03, "MP2": 1.03, "CCSD(T)": 1.03, "ZBL": 1.17, "Kr–C": 1.11, "Molière": 1.31}, "formulas'_errors_in_%_of_r²SCAN's_area": {"ZBL": 13.7, "Kr–C": 7.6, "Molière": 27.3}, "nuclear_stopping": {"Ne on W": {"energy_in_the_laboratory_eV": 1110, "eV_Å²": {"r²SCAN": 204.0, "ZBL": 232.0}}, "W on Ne": {"energy_in_the_laboratory_eV": 10110, "eV_Å²": {"r²SCAN": 1860.0, "ZBL": 2110.0}}}}, {"energy_eV": 3000, "area_Å²": {"r²SCAN": 0.514, "LDA": 0.513, "PBE0": 0.514, "ωB97M-V": 0.514, "Hartree–Fock": 0.514, "MP2": 0.513, "CCSD(T)": 0.513, "ZBL": 0.57, "Kr–C": 0.543, "Molière": 0.613}, "formulas'_errors_in_%_of_r²SCAN's_area": {"ZBL": 10.9, "Kr–C": 5.7, "Molière": 19.3}, "nuclear_stopping": {"Ne on W": {"energy_in_the_laboratory_eV": 3329, "eV_Å²": {"r²SCAN": 305.0, "ZBL": 338.0}}, "W on Ne": {"energy_in_the_laboratory_eV": 30330, "eV_Å²": {"r²SCAN": 2780.0, "ZBL": 3080.0}}}}]}, "electronic_states": {"about": "In r²SCAN. The screening is the energy as a share of the bare nuclei's repulsion. The spin is the excess of electrons with one spin over those with the other, or 2S. Where S² is well over S(S + 1), the determinant mixes several spin states, and its spin needn't be the true ground state's. Other methods' spins are given where their lowest configuration's differs. A dipole is positive if the second atom's end is. The next configuration's energy is over the lowest's, and is given only where one that was run lies within 1 eV. It has to differ in its numbers of σ, π, δ or φ electrons, or of doubly filled orbitals.", "values": [{"distance_Å": 0.25, "screening": 0.166, "electrons": "30 σ, 34 π, 16 δ, 4 φ", "spin": 2, "S²": 2.04, "highest_filled_level_eV": -5.0, "dipole_D": -0.62, "starts_tried": 11}, {"distance_Å": 0.3, "screening": 0.128, "electrons": "30 σ, 34 π, 16 δ, 4 φ", "spin": 2, "S²": 2.02, "highest_filled_level_eV": -4.22, "dipole_D": 1.99, "next_configuration_eV": 0.24, "starts_tried": 12}, {"distance_Å": 0.35, "screening": 0.099, "electrons": "31 σ, 33 π, 16 δ, 4 φ", "spin": 2, "S²": 2.0, "highest_filled_level_eV": -3.98, "dipole_D": 0.15, "next_configuration_eV": 0.34, "starts_tried": 11}, {"distance_Å": 0.4, "screening": 0.0781, "electrons": "31 σ, 33 π, 16 δ, 4 φ", "spin": 2, "S²": 2.0, "highest_filled_level_eV": -3.98, "dipole_D": -0.23, "next_configuration_eV": 0.36, "starts_tried": 11}, {"distance_Å": 0.45, "screening": 0.0626, "electrons": "31 σ, 33 π, 16 δ, 4 φ", "spin": 2, "S²": 2.0, "highest_filled_level_eV": -3.97, "dipole_D": -0.82, "next_configuration_eV": 0.45, "starts_tried": 12}, {"distance_Å": 0.5, "screening": 0.0506, "electrons": "31 σ, 33 π, 16 δ, 4 φ", "spin": 2, "S²": 2.01, "highest_filled_level_eV": -3.91, "dipole_D": -1.88, "next_configuration_eV": 0.66, "starts_tried": 12}, {"distance_Å": 0.6, "screening": 0.033, "electrons": "31 σ, 33 π, 16 δ, 4 φ", "spin": 2, "S²": 2.01, "highest_filled_level_eV": -3.55, "dipole_D": -2.08, "next_configuration_eV": 0.68, "starts_tried": 12}, {"distance_Å": 0.7, "screening": 0.0217, "electrons": "32 σ, 32 π, 16 δ, 4 φ", "spin": 0, "S²": 0.0, "highest_filled_level_eV": -4.16, "dipole_D": -2.16, "spin_in_other_methods": {"Hartree–Fock": 2}, "next_configuration_eV": 0.6, "starts_tried": 9}, {"distance_Å": 0.8, "screening": 0.0147, "electrons": "32 σ, 32 π, 16 δ, 4 φ", "spin": 0, "S²": 0.0, "highest_filled_level_eV": -4.49, "dipole_D": -2.71, "starts_tried": 14}, {"distance_Å": 0.9, "screening": 0.0103, "electrons": "32 σ, 32 π, 16 δ, 4 φ", "spin": 0, "S²": 0.0, "highest_filled_level_eV": -4.5, "dipole_D": -3.02, "starts_tried": 15}, {"distance_Å": 1.0, "screening": 0.0073, "electrons": "32 σ, 32 π, 16 δ, 4 φ", "spin": 0, "S²": 0.0, "highest_filled_level_eV": -3.79, "dipole_D": -2.81, "starts_tried": 15}, {"distance_Å": 1.1, "screening": 0.00524, "electrons": "32 σ, 32 π, 16 δ, 4 φ", "spin": 0, "S²": 0.0, "highest_filled_level_eV": -3.39, "dipole_D": -2.46, "starts_tried": 16}, {"distance_Å": 1.2, "screening": 0.00379, "electrons": "32 σ, 32 π, 16 δ, 4 φ", "spin": 0, "S²": 0.0, "highest_filled_level_eV": -3.17, "dipole_D": -2.19, "spin_in_other_methods": {"Hartree–Fock": 4}, "next_configuration_eV": 0.11, "starts_tried": 19}, {"distance_Å": 1.3, "screening": 0.00266, "electrons": "32 σ, 34 π, 14 δ, 4 φ", "spin": 4, "S²": 6.05, "highest_filled_level_eV": -3.43, "dipole_D": -3.16, "next_configuration_eV": 0.38, "starts_tried": 17}, {"distance_Å": 1.4, "screening": 0.00183, "electrons": "32 σ, 34 π, 14 δ, 4 φ", "spin": 4, "S²": 6.05, "highest_filled_level_eV": -3.87, "dipole_D": -2.66, "starts_tried": 16}, {"distance_Å": 1.5, "screening": 0.00126, "electrons": "32 σ, 34 π, 14 δ, 4 φ", "spin": 4, "S²": 6.04, "highest_filled_level_eV": -4.03, "dipole_D": -2.36, "starts_tried": 17}, {"distance_Å": 1.6, "screening": 0.000884, "electrons": "32 σ, 34 π, 14 δ, 4 φ", "spin": 4, "S²": 6.04, "highest_filled_level_eV": -4.01, "dipole_D": -2.2, "starts_tried": 17}, {"distance_Å": 1.8, "screening": 0.000488, "electrons": "32 σ, 34 π, 14 δ, 4 φ", "spin": 4, "S²": 6.06, "highest_filled_level_eV": -4.04, "dipole_D": -2.14, "spin_in_other_methods": {"Hartree–Fock": 6}, "next_configuration_eV": 0.36, "starts_tried": 18}, {"distance_Å": 2.0, "screening": 0.000296, "electrons": "32 σ, 34 π, 14 δ, 4 φ", "spin": 6, "S²": 12.0, "highest_filled_level_eV": -3.13, "dipole_D": -3.09, "spin_in_other_methods": {"LDA": 4, "ωB97M-V": 4, "CCSD(T)": 4}, "next_configuration_eV": 0.23, "starts_tried": 21}, {"distance_Å": 2.2, "screening": 0.000166, "electrons": "32 σ, 34 π, 14 δ, 4 φ", "spin": 6, "S²": 12.0, "highest_filled_level_eV": -3.51, "dipole_D": -2.16, "spin_in_other_methods": {"ωB97M-V": 4, "CCSD(T)": 4}, "next_configuration_eV": 0.57, "starts_tried": 17}, {"distance_Å": 2.4, "screening": 9.42e-05, "electrons": "32 σ, 34 π, 14 δ, 4 φ", "spin": 6, "S²": 12.0, "highest_filled_level_eV": -3.79, "dipole_D": -1.49, "spin_in_other_methods": {"ωB97M-V": 4}, "next_configuration_eV": 0.7, "starts_tried": 17}, {"distance_Å": 2.6, "screening": 5.3e-05, "electrons": "32 σ, 34 π, 14 δ, 4 φ", "spin": 6, "S²": 12.0, "highest_filled_level_eV": -3.98, "dipole_D": -1.01, "next_configuration_eV": 0.72, "starts_tried": 17}, {"distance_Å": 2.8, "screening": 2.85e-05, "electrons": "32 σ, 34 π, 14 δ, 4 φ", "spin": 6, "S²": 12.0, "highest_filled_level_eV": -4.1, "dipole_D": -0.67, "next_configuration_eV": 0.7, "starts_tried": 17}, {"distance_Å": 3.0, "screening": 1.39e-05, "electrons": "32 σ, 34 π, 14 δ, 4 φ", "spin": 6, "S²": 12.0, "highest_filled_level_eV": -4.18, "dipole_D": -0.43, "next_configuration_eV": 0.68, "starts_tried": 17}]}, "convergence_with_the_basis": [{"distance_Å": 0.35, "r²SCAN_eV": {"double_zeta": 3043.2, "triple_zeta": 3013.5, "quadruple_zeta": 3010.2}, "triple_over_quadruple_in_%": 0.1}, {"distance_Å": 0.7, "r²SCAN_eV": {"double_zeta": 336.8, "triple_zeta": 330.9, "quadruple_zeta": 330.0}, "triple_over_quadruple_in_%": 0.3}, {"distance_Å": 1.2, "r²SCAN_eV": {"double_zeta": 34.26, "triple_zeta": 33.62, "quadruple_zeta": 33.42}, "triple_over_quadruple_in_%": 0.6}, {"distance_Å": 1.8, "r²SCAN_eV": {"double_zeta": 2.934, "triple_zeta": 2.886, "quadruple_zeta": 2.876}, "triple_over_quadruple_in_%": 0.4}], "against_VASP": {"about": "How close VASP's PAW files can come. These are other runs than those above: r²SCAN without spin and with Fermi smearing of 0.3 eV, for the pair and its atoms, so that both codes treat spin and occupations alike. The values are free energies. VASP had its PBE-made files, a cubic box of 11 Å and the stated cutoff. Its error is against PySCF with all electrons, and includes those of its frozen cores, its overlapping spheres, its cutoff and its box, and that of PySCF's basis. The box's reached 3.5% in tests with Cs, at 3 eV. VASP's error is given as a percentage only where the all-electron repulsion is over 3 eV. A null is a run that didn't converge or finish, as VASP's may not where its spheres overlap far.", "values": [{"distance_Å": 0.9, "all_electrons_eV": 118.8, "VASP_eV": {"Ne and W at 400 eV": 100.0, "Ne and W_sv at 400 eV": 145.5, "Ne_GW and W_sv_GW at 900 eV": 138.3}, "error_in_%": {"Ne and W at 400 eV": -15.8, "Ne and W_sv at 400 eV": 22.4, "Ne_GW and W_sv_GW at 900 eV": 16.4}}, {"distance_Å": 1.0, "all_electrons_eV": 75.14, "VASP_eV": {"Ne and W at 400 eV": 65.29, "Ne and W_sv at 400 eV": 86.84, "Ne_GW and W_sv_GW at 900 eV": 84.85}, "error_in_%": {"Ne and W at 400 eV": -13.1, "Ne and W_sv at 400 eV": 15.6, "Ne_GW and W_sv_GW at 900 eV": 12.9}}, {"distance_Å": 1.1, "all_electrons_eV": 48.05, "VASP_eV": {"Ne and W at 400 eV": 42.78, "Ne and W_sv at 400 eV": 52.14, "Ne_GW and W_sv_GW at 900 eV": 52.11}, "error_in_%": {"Ne and W at 400 eV": -11.0, "Ne and W_sv at 400 eV": 8.5, "Ne_GW and W_sv_GW at 900 eV": 8.4}}, {"distance_Å": 1.2, "all_electrons_eV": 30.82, "VASP_eV": {"Ne and W at 400 eV": 28.0, "Ne and W_sv at 400 eV": 32.15, "Ne_GW and W_sv_GW at 900 eV": 32.31}, "error_in_%": {"Ne and W at 400 eV": -9.2, "Ne and W_sv at 400 eV": 4.3, "Ne_GW and W_sv_GW at 900 eV": 4.8}}, {"distance_Å": 1.3, "all_electrons_eV": 19.72, "VASP_eV": {"Ne and W at 400 eV": 18.22, "Ne and W_sv at 400 eV": 20.44, "Ne_GW and W_sv_GW at 900 eV": 20.3}, "error_in_%": {"Ne and W at 400 eV": -7.6, "Ne and W_sv at 400 eV": 3.6, "Ne_GW and W_sv_GW at 900 eV": 2.9}}, {"distance_Å": 1.4, "all_electrons_eV": 12.54, "VASP_eV": {"Ne and W at 400 eV": 11.77, "Ne and W_sv at 400 eV": 13.19, "Ne_GW and W_sv_GW at 900 eV": 12.84}, "error_in_%": {"Ne and W at 400 eV": -6.1, "Ne and W_sv at 400 eV": 5.2, "Ne_GW and W_sv_GW at 900 eV": 2.4}}, {"distance_Å": 1.5, "all_electrons_eV": 7.919, "VASP_eV": {"Ne and W at 400 eV": 7.579, "Ne and W_sv at 400 eV": 8.489, "Ne_GW and W_sv_GW at 900 eV": 8.103}, "error_in_%": {"Ne and W at 400 eV": -4.3, "Ne and W_sv at 400 eV": 7.2, "Ne_GW and W_sv_GW at 900 eV": 2.3}}, {"distance_Å": 1.6, "all_electrons_eV": 4.986, "VASP_eV": {"Ne and W at 400 eV": 4.877, "Ne and W_sv at 400 eV": 5.385, "Ne_GW and W_sv_GW at 900 eV": 5.091}, "error_in_%": {"Ne and W at 400 eV": -2.2, "Ne and W_sv at 400 eV": 8.0, "Ne_GW and W_sv_GW at 900 eV": 2.1}}, {"distance_Å": 1.8, "all_electrons_eV": 2.02, "VASP_eV": {"Ne and W at 400 eV": 2.027, "Ne and W_sv at 400 eV": 2.168, "Ne_GW and W_sv_GW at 900 eV": 2.041}}, {"distance_Å": 2.0, "all_electrons_eV": 0.912, "VASP_eV": {"Ne and W at 400 eV": 0.903, "Ne and W_sv at 400 eV": 0.977, "Ne_GW and W_sv_GW at 900 eV": 0.915}}]}, "run_times": ["a free atom's levels in PySCF, in r²SCAN and then Hartree–Fock, to choose its frozen core, 2 runs (1 atoms): 2 to 18 s each on 16 vCPUs (AMD EPYC).", "all-electron runs of a free atom in PySCF: a search of its configurations in r²SCAN, and then LDA, PBE0, ωB97M-V, Hartree–Fock, MP2 and CCSD(T), 2 runs (1 atoms): 15 to 309 s each on 16 vCPUs (AMD EPYC).", "all-electron runs of the pair at each distance in PySCF: a search of its configurations in r²SCAN, and then LDA, PBE0, ωB97M-V, Hartree–Fock, MP2 and CCSD(T) (2 atoms): 3,357 s on 32 vCPUs (AMD EPYC).", "a search of the pair's configurations, in all-electron Hartree–Fock in PySCF (2 atoms): 2,372 s on 16 vCPUs (Intel Xeon).", "all-electron runs of a free atom in PySCF, from each high-spin filling of its s and d orbitals: r²SCAN, LDA, PBE0, ωB97M-V, Hartree–Fock, MP2 and CCSD(T) (1 atoms): 292 s on 16 vCPUs (Intel Xeon).", "all-electron r²SCAN single points without spin in PySCF, of the pair and its atoms (2 atoms): 134 s on 16 vCPUs (AMD EPYC)."]}